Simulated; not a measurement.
{"formula": "FeIr2", "space_group": "P-3m1", "property": "magnetic ground state among collinear orders", "method": {"name": "r²SCAN", "program": "dft", "known_error": "On metals of V to Ni other than oxides and halides in our tests, it told rightly whether a magnet has a net moment or is an antiferromagnet in 82 of 96, made strong magnets' net moments 14% too large on average, and gave moments to 13 of 22 that have no magnetic order. Its competing phases and elements may have used any of our builds. Put on one zero, their energies agreed within 0.13 meV per atom in nine of ten, but about one magnetic run in fifty ended in another state."}, "notes": ["The moments are spins alone, and a site's is that within a sphere whose radius is about 0.4 of its atom's shortest bond.", "The values with spin–orbit coupling rest on a further run, with no atom moved and the spins started along c. All the others leave it out.", "r²SCAN puts the magnetic metals Cr, Fe and Co too low in energy beside many of their compounds, so one that has been made can seem unstable, most of all where that element is among its competing phases.", "Plain r²SCAN's moments in the antiferromagnetic metals that we tested were about right where the measured ones are large, but 1 to 2 μB too high where those are about 2 μB or less. Plain r²SCAN also gives moments, small or large, to many metals that have no magnetic order."], "caution": "Some of these results are doubtful; see the notes after them.", "structure": {"cell": {"a": 2.701, "c": 6.473}, "sites": [["Fe", "1a", 0, 0, 0], ["Ir", "2d", "1/3", "2/3", 0.322]], "relaxed_in": "r²SCAN", "starting_structure": "a calculated one from the Alexandria database"}, "values": {"magnetic_order": "antiferromagnetic", "kind_of_order_is_decided_in_this_method": false, "net_moment_μB_per_formula_unit": 0.0, "site_moments_μB": {"Fe": [3.06, -3.06], "Ir": [0.22, -0.22]}, "with_spin_orbit": {"sizes_of_spin_moments_μB": {"Fe": 3.06, "Ir": 0.21}}, "without_it_on_the_same_k_points": {"sizes_of_spin_moments_μB": {"Fe": 3.07, "Ir": 0.24}}, "list_of_orders": [{"order": "the ground state's order (spins opposed in none of the Fe–Fe pairs at 2.70 Å and all at 6.47 Å)", "energy_meV_per_magnetic_atom": -2.2}, {"order": "parallel spins", "energy_meV_per_magnetic_atom": 0}, {"order": "spins opposed in none of the Fe–Fe pairs at 2.70 Å and half at 6.47 Å", "energy_meV_per_magnetic_atom": 2.3}, {"order": "spins opposed in 1/3 of the Fe–Fe pairs at 2.70 Å and none at 6.47 Å", "energy_meV_per_magnetic_atom": 37}]}, "ground_state": {"method": "r²SCAN", "program": "dft", "energy_above_hull_meV_per_atom": 95}, "notes_on_the_results": {"notes": ["By their coarse meshes of k-points, the list's energies can be several meV off.", "Another structure of this formula, one from Alexandria in space group C2/m, lies 45 meV per atom below the crystal.", "The magnetic order is undecided, since the lowest states are too close to rank with confidence. One of them has a net moment of 3.0 μB per formula unit, and the values are for another. Spins are parallel out to 5.40 Å, and opposed in all of the Fe–Fe pairs at 6.47 Å and in all at 7.01 Å. The spins form alternating (001) layers, 6.5 Å apart.", "This is the lowest state found from nine collinear starts. The list's distances and energies, per Fe, are from rougher runs with fewer k-points, on the structure relaxed from parallel spins. With the two compared states relaxed and with the full k-points, this state lies 1.2 meV per Fe below parallel spins. The list leaves out further states, from +42 up."]}}